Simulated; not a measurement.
{"formula": "AuIn2", "space_group": "Fm-3m", "property": "surface energy and work function", "of": {"face": "(1 1 1)", "termination": "In, with Au at 0.95 Å beneath it as cut"}, "method": {"name": "r²SCAN on a slab", "program": "dft", "known_error": "In our r²SCAN tests, work functions were 0.2 eV too low on average and up to 0.7 (37 faces of 16 crystals), and five elements' mean surface energies within 21% of measurement; compounds' are untested."}, "notes": ["The surface stress is rough: in our test on one face of a metal, it went from 0.8 to 1.9 N/m with the mesh and the thickness.", "The cut breaks 16.0 In–In (3.29 Å) and 10.7 Au–In (2.85 Å) bonds per nm², for the two new faces together.", "The slab is bare and stoichiometric. A learned potential (PET-OMat) chose its cut and starting positions, from which r²SCAN relaxed it. A reconstruction may have been missed, and no other thickness was tried.", "The values leave out spin–orbit coupling."], "values": {"surface_energy_J_per_m2": 0.65, "work_function_eV": 4.12, "tensile_surface_stress_averaged_over_directions_N_per_m": 0.8, "outer_atoms_move_out_from_slab_middle_A": {"In": 0.03}}, "structure": {"cell": {"a": 6.571}, "sites": [["Au", "4a", 0, 0, 0], ["In", "8c", 0.25, 0.25, 0.25]], "relaxed_in": "r²SCAN", "starting_structure": "a measured one from the Crystallography Open Database", "slab": {"atoms": 12, "thickness_A": 15.2, "surface_cell": {"a": 4.65, "b": 4.65, "gamma": 120.0}}}, "ground_state": {"method": "r²SCAN", "program": "dft", "energy_above_hull_meV_per_atom": 0, "magnetic_order": "none"}, "run_times": {"this_property": ["The learned potential PET-OMat, first guess at the structure, which DFT may not use (3 atoms): 8 s on 4 vCPUs (AMD EPYC).", "The learned potential PET-OMat, screening and relaxations of candidate slabs, 3 runs (at most 112 atoms): from 28 s (1 face) to 87 s (8 faces) on 16 vCPUs (Intel Xeon), summing to 2.4 min.", "r²SCAN relaxation in a fixed cell, 4 runs (cell with vacuum): from 26 s (12 atoms, 64 k-points, 4 steps) to 6.6 min (42 atoms, 24 k-points, 3 steps) on 16 vCPUs (AMD EPYC), summing to 14 min.", "r²SCAN single point, 4 runs: from 34 s (3 atoms, 2,592 k-points) to 66 s (3 atoms, 3,024 k-points) on 4 vCPUs, summing to 3.1 min.", "r²SCAN single point, 4 runs: from 55 s (21 atoms, 108 k-points, cell with vacuum) to 3.3 min (42 atoms, 60 k-points, cell with vacuum) on 16 vCPUs, summing to 7.0 min.", "Together these used 6.6 vCPU-hours.", "These runs were for 4 cuts of its faces together."]}}